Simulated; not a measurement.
{"formula": "TiNb3V", "space_group": "P2_1/m", "property": "plasma frequency and Fermi velocity", "method": {"name": "r²SCAN", "program": "The DFT code and BoltzTraP2 26.3.1", "known_error": "In our tests on 28 metals, its plasma frequencies missed the measured ones by 13% in the median and were mostly too high, most of all in the magnets Fe and FeSn, at 1.7 and 2.6 times the measured."}, "notes": ["BoltzTraP2 interpolated the bands from 10279 irreducible k-points. The sums over the Fermi surface are at 300 K, without spin–orbit coupling. The plasma frequency is Drude's, unscreened. All electrons are taken to have one mean free path λ, which isn't calculated. Correlations that make electrons heavier are left out.", "These are the figures of the magnetic order that is given, and can change much with that order.", "The remaining notes are on the crystal's structure and ground state.", "r²SCAN can give a metal moments that are too large, or that the real one lacks, and can choose the wrong order."], "caution": "The crystal's structure or ground state is in some doubt; see the notes after the results.", "structure": {"cell": {"a": 2.822, "b": 4.501, "c": 13.476, "beta": 92.39}, "sites": [["Ti", "2e", 0.2446, 0.25, 0.2561], ["Nb", "2e", 0.4183, 0.25, 0.8425], ["Nb", "2e", 0.6533, 0.25, 0.4497], ["Nb", "2e", 0.8455, 0.25, 0.0524], ["V", "2e", 0.0697, 0.25, 0.6479]], "relaxed_in": "r²SCAN", "starting_structure": "a calculated one from the Alexandria database"}, "values": {"plasma_frequency_eV": 3.25, "rms_fermi_velocity_1e5_m_per_s": 2.55, "resistivity_times_mean_free_path_1e-16_ohm_m2": 13.2, "lowest_plasma_frequency_eV": 2.93, "highest_plasma_frequency_eV": 3.71, "resistivity_times_mean_free_path_along_best_axis_1e-16_ohm_m2": 10.9, "resistivity_times_mean_free_path_along_worst_axis_1e-16_ohm_m2": 15.5}, "ground_state": {"method": "r²SCAN", "program": "dft", "energy_above_hull_meV_per_atom": 48, "magnetic_order": "antiferromagnetic"}, "notes_on_the_results": {"notes": ["The plasma frequency is 3.71 eV at 7° from the normal to the bc plane, 3.05 along b and 2.93 at 7° from c, with a root mean square of 3.25. On their own k-mesh, these sums have 1.07 states per eV and atom at the Fermi level.", "The resistivity times λ is 10.9 × 10⁻¹⁶ Ω m² at 4° from the normal to the bc plane, 14.2 along b and 15.5 at 4° from c, with a harmonic mean of 13.2.", "The remaining notes are on the crystal's structure and ground state.", "Against the structure on which the magnetic orders were first compared, the lowest one's relaxation strains the crystal by up to 1.2% and shifts atoms by up to 0.04 Å."]}, "run_times": {"this_property": ["r²SCAN single point with band energies, 50 runs (20 atoms, 280 k-points, spin-polarised): from 34 s (bands at 65 k-points) to 3.9 min (bands at 320 k-points) on 16 vCPUs, summing to 97 min.", "BoltzTraP2, band interpolation and Boltzmann transport, 4 runs (20 atoms): from 5 s (34 bands, 65 irreducible k-points) to 12 s (34 bands, 1,301 irreducible k-points) on 4 vCPUs (AMD EPYC), summing to 30 s.", "BoltzTraP2, band interpolation and Boltzmann transport, 2 runs (20 atoms, 36 bands): 53 s (3,576 irreducible k-points) and 5.5 min (10,279 irreducible k-points) on 32 vCPUs (AMD EPYC).", "Together these used 29 vCPU-hours."]}}